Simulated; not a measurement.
{"formula": "Y4NiS3", "space_group": "P2/c", "property": "optical response and colour of a metal", "method": {"name": "r²SCAN", "program": "dft", "known_error": "In our tests on 21 metals, its reflectance near 633 nm missed the measured one by 4 percentage points in the median, but by 19 to 28 in copper, TiN and AuAl₂, and in an earlier test by 38 in VN."}, "notes": ["The spectrum is that of independent particles, without local fields or spin–orbit coupling. The free electrons' damping isn't calculated, but taken as 0.1 eV. The transitions between bands are smeared by 0.1 eV, and their lifetimes, which would smooth peaks and dips, are left out.", "A reflectance is a flat surface's at normal incidence, and the colour is that of its mirror reflection in daylight. They and ε are means over polarisations. The film is free-standing and has that mean ε, and the sunlight is AM1.5G. The sphere is far smaller than the wavelength, and a value for a range is a mean over photon energy.", "The lowest plasmon is taken as the first energy at which ε₁ rises through zero with an ε₂ under 2, or under 5 if that zero is sharp. The strongest peak of energy loss can lie far higher. Over 8 eV ε₁ often grazes zero, so the plasmon can be many eV wide, and another zero could have counted. Its energy hasn't been tested against measurement."], "values": {"unscreened_plasma_energy_of_free_electrons_eV": 1.93, "least_unscreened_plasma_energy_over_polarisations_eV": 1.65, "polarisation_of_plasmon_and_onset": "in the direction in which the crystal conducts best", "lowest_plasmon_eV": 16.73, "interband_onset_eV": null, "reflectance_percent": {"450 nm": 28, "550 nm": 34, "633 nm": 35, "650 nm": 35}, "permittivity_at_633_nm": {"ε1": 1.8, "ε2": 8.3}, "interband_ε2": {"0.5 eV": 60, "0.75 eV": 31, "1 eV": 22, "1.25 eV": 13, "1.5 eV": 9.0, "2 eV": 8.2, "3 eV": 6.2, "5 eV": 6.4}, "colour_CIELAB": {"L*": 64, "a*": 0, "b*": 7, "C*": 7}, "sunlight_absorbed_by_an_opaque_piece_percent": 56, "daylight_through_a_10_nm_film_percent": 49, "width_of_hyperbolic_range_eV": 0.0, "absorption_of_a_small_sphere_in_water_um2_per_um3": {"400 to 700 nm": 22, "700 to 1350 nm": 12}, "mean_interband_ε2_from_800_to_2500_nm": 24}, "structure": {"cell": {"a": 6.919, "b": 7.881, "c": 6.707, "beta": 109.27}, "sites": [["Y", "4g", 0.2408, 0.1381, 0.4917], ["Y", "4g", 0.2419, 0.3784, 0.0035], ["Ni", "2e", 0, 0.3806, 0.25], ["S", "2e", 0, 0.8808, 0.25], ["S", "2f", 0.5, 0.1148, 0.25], ["S", "2f", 0.5, 0.6283, 0.25]], "relaxed_in": "r²SCAN", "starting_structure": "a calculated one from the Alexandria database"}, "ground_state": {"method": "r²SCAN", "program": "dft", "energy_above_hull_meV_per_atom": 29, "magnetic_order": "none"}, "notes_on_the_results": {"notes": ["The free electrons' plasma energy is 1.93 eV (2.2 at 10° from c, 2.0 nearly perpendicular to the bc plane and 1.6 along b). The plasmon is given for light polarised in the direction in which the crystal conducts best. That polarisation's ε₁ first rises through zero at 1.69 eV, but with an ε₂ of 6.3 that is too damped to count as a plasmon. The lowest zero that is sharp, or has little loss, is the plasmon at 16.73 eV.", "Up to 8 eV, the mean ε₂ of the transitions between bands has a local peak of 6.6 at 6.6 eV. For light polarised in the direction in which the crystal conducts best, the ε₂ of the transitions between bands is already over 1 at 0.3 eV, the lowest energy that is looked at, so no onset is given. A clear window, in which it stays under 1 just above the plasmon, is looked for only where the plasmon lies under 5 eV.", "At 633 nm, by axis, ε is −0.04 + 9.5i at 11° from a, 2.6 + 8.6i along b and 2.9 + 6.7i at 30° from c. Depending on the polarisation, the reflectance runs from 30 to 41%, a contrast of 12 points by the unrounded values.", "Between 0.5 and 5 eV, a small sphere of it in water absorbs with its most prominent peak at 3.50 eV, where its cross-section for each volume is 31 μm² per μm³ and ε is 2.0 + 5.8i for the polarisation that absorbs most. By 5 eV that cross-section has risen further, to 42. The sphere's plasmon needs ε₁ near −3.5 and a small ε₂.", "From 7.24 eV to 7.91 eV, ε₁ is negative for one polarisation and positive for another, and that is the widest of several such stretches. But to count as hyperbolic it has to be larger in size than ε₂ in both, and no such range is 0.05 eV wide. Within that stretch it comes nearest at 7.34 eV, where ε is −0.34 + 6.0i nearly perpendicular to the ab plane and 0.33 + 6.1i at 6° from a."]}, "run_times": {"this_property": ["r²SCAN single point with independent-particle optics (16 atoms, 192 k-points, 96-point k-mesh for the optics, 230 bands, k·p interpolation between the k-points): 86 s on 16 vCPUs (AMD EPYC)."]}}